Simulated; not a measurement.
{"formula": "Cs2Cu2MgBr6", "space_group": "C2/m", "property": "Bader charges", "method": {"name": "r²SCAN+rVV10, with Bader's analysis of the density", "program": "our DFT code", "known_error": "In our tests on over 100 crystals, our DFT code's and VASP's mean charges of an element differed by 0.01 e in the median, and by about 0.3 e at most, in perchlorates, where our DFT code's match a calculation with all the electrons."}, "notes": ["A Bader charge is not an oxidation state: in a salt it's usually smaller, and in an alloy it also counts how the atoms share the space.", "Our own script averages the atoms' charges, and gives any maximum of the density on a bond between two like atoms of a non-metal or metalloid to those atoms.", "The remaining notes are on the crystal's structure and ground state.", "r²SCAN binds monovalent Cu in halides too weakly against divalent Cu and the metal, by 0.3 to 0.5 eV for each Cu atom in our tests against measurement. So it makes the real CuCl, CuBr and CuI unstable, and halides with less Cu too stable.", "r²SCAN+rVV10 puts Cu's and Ag's filled d levels too high, so such a compound's gap is typically 1 to 2 eV too narrow, and can close."], "caution": "The crystal's structure or ground state is in some doubt; see the notes after the results.", "values": {"mean_charges_e": {"Cs": 0.86, "Cu": 0.49, "Mg": 1.71, "Br": -0.73}, "mean_basin_volumes_Å3": {"Cs": 38.0, "Cu": 15.3, "Mg": 6.0, "Br": 36.3}}, "structure": {"cell": {"a": 13.339, "b": 7.693, "c": 7.796, "beta": 124.33}, "sites": [["Cs", "4i", 0.2449, 0, 0.7353], ["Cu", "4i", 0.432, 0, 0.2942], ["Mg", "2a", 0, 0, 0], ["Br", "4i", 0.2422, 0, 0.2505], ["Br", "8j", 0.0081, 0.2367, 0.2574]], "relaxed_in": "r²SCAN+rVV10", "starting_structure": "a calculated one from the Alexandria database"}, "ground_state": {"method": "r²SCAN+rVV10", "program": "our DFT code", "energy_above_hull_meV_per_atom": 48, "magnetic_order": "none"}, "notes_on_the_results": {"notes": ["The remaining notes are on the crystal's structure and ground state.", "The crystal's relaxation moved far from the starting structure.", "The crystal's structure is within 0.1 Å of space group R-3m."]}, "run_times": {"this_property": ["Our DFT code, r²SCAN+rVV10 single point with Bader charges (11 atoms, 5×5×5 k-mesh): 8 s on 16 vCPUs (Intel Xeon)."]}}